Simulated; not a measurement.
{"formula": "Na2In2IrO6", "space_group": "C2/m", "property": "orbital make-up of the electronic states", "method": {"name": "r²SCAN, with Löwdin's projections of the states", "program": "our DFT code", "known_error": "In our tests on 61 crystals, our DFT code and VASP agreed within 0.05 eV on a centre and 1 point on a share nine times in ten, but another choice of orbitals often changes a share by 10 to 60% of itself, and typically moves a centre by 0.1 eV, or by 0.3 for an early metal's d and 0.7 for a metal's p."}, "notes": ["Our DFT code projects the states on free atoms' orbitals, made orthogonal by Löwdin's method, and our own script averages over energy, so counts and shares are approximate.", "A shell's centre is the mean energy of the middle 80% of its filled states, over all its element's atoms, and its marks are the means around their 10% and 90% points. Its count includes its share of the bonds, so a formally empty shell has one too.", "What a shell has below the lowest energy that is counted, as in the 2s bands of N, O and F, is left out, so its count can be short.", "Energies are from the valence-band top, and states are counted down to −12 eV, or −17 for In 5s. A shell may have gaps between its marks, so its centre is a mean and needn't be a level. Weight in a distant band can pull a mark far out, and the centre too.", "The shares of the highest filled and the lowest empty state are means over any states that are degenerate with them. Those within 0.3 eV can differ, since a flatter band nearby can outweigh that state.", "The rest of the states lies in shells that aren't named, such as most elements' outer s, or in no orbital, as between the atoms. Most metals' empty p shells aren't projected on, so their neighbours' counts and shares take in part of that weight.", "These states are calculated without spin–orbit coupling, which would split In 5p and Ir 5d, and could mix or swap the make-up of the band edges.", "The remaining notes are on the crystal's structure and ground state.", "The ground state's two gaps alone don't show whether spin–orbit coupling has inverted the bands.", "The magnetic orders were compared without spin–orbit coupling, which is strong on Ir, and can change which is lowest.", "r²SCAN can choose the wrong magnetic order, or give one to a crystal that really has none."], "caution": "The crystal's structure or ground state is in some doubt; see the notes after the results.", "values": {"filled_shells": {"In 5s": {"electrons_per_atom": 0.6, "centre_eV": -5.74, "lower_mark_eV": -7.1, "upper_mark_eV": -1.4}, "In 5p": {"electrons_per_atom": 0.7, "centre_eV": -4.72, "lower_mark_eV": -6.4, "upper_mark_eV": -2.1}, "Ir 5d": {"electrons_per_atom": 6.7, "centre_eV": -3.26, "lower_mark_eV": -6.5, "upper_mark_eV": -0.4}, "O 2p": {"electrons_per_atom": 5.0, "centre_eV": -3.78, "lower_mark_eV": -6.2, "upper_mark_eV": -1.9}}, "shares_within_0.3_eV_of_the_valence_band_top_percent": {"Ir 5d": 62, "O 2p": 32, "In 5p": 2, "In 5s": 1, "the rest": 2}, "shares_within_0.3_eV_of_the_conduction_band_bottom_percent": {"Ir 5d": 65, "O 2p": 29, "In 5s": 2, "In 5p": 2, "the rest": 2}, "shares_of_the_highest_filled_state_percent": {"Ir 5d": 58, "O 2p": 39, "In 5p": 2, "the rest": 1}, "shares_of_the_lowest_empty_state_percent": {"Ir 5d": 68, "O 2p": 23, "In 5s": 4, "In 5p": 2, "the rest": 2}, "other_spins_edge_below_the_valence_band_top_eV": 0.31, "other_spins_edge_above_the_conduction_band_bottom_eV": 1.6, "top_and_bottom_have_opposite_spins": false}, "structure": {"cell": {"a": 5.622, "b": 9.478, "c": 5.701, "beta": 108.08}, "sites": [["Na", "4g", 0, 0.1612, 0], ["In", "4h", 0, 0.3376, 0.5], ["Ir", "2c", 0, 0, 0.5], ["O", "4i", 0.2451, 0, 0.2986], ["O", "8j", 0.2158, 0.1572, 0.6961]], "relaxed_in": "r²SCAN", "starting_structure": "a calculated one from the Alexandria database"}, "ground_state": {"method": "r²SCAN", "program": "our DFT code", "energy_above_hull_meV_per_atom": 74, "magnetic_order": "ferromagnetic", "kind_of_order_is_decided_in_this_method": false}, "notes_on_the_results": {"notes": ["The remaining notes are on the crystal's structure and ground state.", "The magnetic order is undecided, since the lowest states are too close to rank with confidence.", "Without a U, the gap in r²SCAN of a compound with moments on an open d shell can be several times too narrow."]}, "run_times": {"this_property": ["Our DFT code, r²SCAN single point with density of states (11 atoms, 448 k-points, 1,440-point k-mesh for the density of states, spin-polarised): 1.9 min on 16 vCPUs (Intel Xeon)."]}}